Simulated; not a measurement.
{"formula": "SiC", "space_group": "R3m", "property": "point defect", "of": {"defect": "P on Si's site", "site": ["Si", "3a", 0, 0, 0.2668]}, "method": {"name": "HSE06 supercell at one k-point, with the atoms held where r²SCAN left them after a search in PBEsol, and corrected for its size", "program": "VASP 6.6.1, with our DFT code for the band gap and the permittivities, and pydefect 0.10.1 for the correction", "known_error": "Twenty donors' levels were 0.13 eV from measured ones on average, but the eight deeper than 0.1 eV were 0.3 off and the worst 1.2."}, "notes": ["Charges from +1 to −1 were calculated, in a supercell of 120 atoms whose images lie 10.7 Å apart. There, at one mean-value k-point, away from Γ, VASP relaxed ten defect structures with PBEsol, and then, with r²SCAN, the best at each charge that the defect held. A relaxation stops, often at its first step in the second functional, once it is predicted to gain under 4 meV more in the first or 8 meV in the second, and that gain is counted. One that runs out of steps may have up to 50 meV left. The size correction (after Kumagai and Oba) uses a static permittivity of 9.8 to 10.3 by axis. Of three sites it is on the one that is lowest at a charge of +1, by 0.03 and 0.07 eV in PBEsol. Its other charges were started only there, and on another site its levels may differ. Of the five sites that Si has, only three were calculated.", "Only the nearest neighbours are listed, so longer bonds may be left out.", "The remaining notes are on the crystal's structure and ground state.", "The gap in r²SCAN is typically 20 to 30% too narrow, by our tests."], "caution": "Some of these results are doubtful; see the notes after them.", "structure": {"cell": {"a": 3.078, "c": 37.775}, "sites": [["Si", "3a", 0, 0, 0], ["Si", "3a", 0, 0, 0.1334], ["Si", "3a", 0, 0, 0.2668], ["Si", "3a", 0, 0, 0.5334], ["Si", "3a", 0, 0, 0.7334], ["C", "3a", 0, 0, 0.05], ["C", "3a", 0, 0, 0.1833], ["C", "3a", 0, 0, 0.3167], ["C", "3a", 0, 0, 0.5835], ["C", "3a", 0, 0, 0.7835]], "relaxed_in": "r²SCAN", "starting_structure": "a calculated one from the Materials Project"}, "values": {"host_band_gap_eV": 2.85, "stable_charges": [1, 0], "transition_levels": [{"charges": "+1/0", "above_valence_band_eV": 2.81, "below_conduction_band_eV": 0.05, "kind": "shallow donor"}]}, "measured": ["Measured on SiC (6H, P63mc): defect level below the conduction band 80 meV (for P, donor, hexagonal Si site).", "Measured on SiC (6H, P63mc): defect level below the conduction band 0.135 eV (for P, donor).", "Measured on SiC (4H, P63mc): defect level below the conduction band 60 meV (for P, donor, hexagonal Si site).", "Measured on SiC (4H, P63mc): defect level below the conduction band 53 meV, or 0.053 eV (for P, donor, dopant activation energy, ion-implanted).", "Measured on SiC (4H, P63mc): defect level below the conduction band 53 meV (for P, donor, dopant activation energy, ion-implanted).", "Measured on SiC (phase not stated): defect level below the conduction band 60 meV (for P, donor, hexagonal site)."], "ground_state": {"method": "r²SCAN", "program": "our DFT code", "energy_above_hull_meV_per_atom": 0, "magnetic_order": "none"}, "notes_on_the_results": {"notes": ["VASP then ran HSE06 on two of the defect's structures and on the perfect cell, with the atoms held. Those are the states that were stable in r²SCAN or might become so, and the hybrid hasn't tested any other charge. The valence-band top is the perfect cell's highest level, moved by r²SCAN's step from its k-point to the true top, and the gap of 2.9 eV is HSE06's by our DFT code.", "As the Fermi level rises through the gap, the defect's charge goes from +1 to 0. (+1/0) is shallow: no deeper state of its electron was found, and a hydrogen-like model with a calculated band mass of 0.36 free-electron masses binds it by roughly 0.049 eV. No negative state was found to be stable in the gap.", "Counting from the valence-band top, the study from r²SCAN's energies, in the same gap, has (+1/0) shallow, about 0.049 eV from the conduction-band bottom by a hydrogen-like model.", "At a charge of +1, it has 4 C at 1.82 Å, where Si had 4 C at 1.89 Å.", "In HSE06 some of the charge is in a band at a charge of 0, so that state is left out.", "At a charge of −1 the extra electrons spread widely from each of the search's usual starting structures that settled in PBEsol, whose conduction band lies too low. So four distorted starting structures were relaxed again at a k-point where that band lies 0.66 eV higher. None gave a settled structure with those electrons localised in the gap. A DX centre isn't ruled out.", "These further numbers aren't settled. A state at a charge of 0 isn't counted, since some of the charge is in a band. If it is counted, then by HSE06's own states, at +1 and 0, (+1/0) lies 0.02 eV below the conduction-band bottom. The energy of so spread an electron depends on the cell. At its one k-point, the perfect crystal's lowest empty level lies 0.35 eV above the conduction-band bottom, and the electron gains up to 0.11 eV by exchange with itself.", "A shallow level's depth isn't the hybrid's own, since the model takes its mass and permittivity from the study in r²SCAN. HSE06 often makes so wide a gap too narrow, by a few tenths of an eV or, in the widest, by over 2 eV, so levels may lie further from one edge or both than is given, and one just inside the true gap may be missed.", "The remaining notes are on the crystal's structure and ground state.", "Another structure of this formula is level with the crystal within the error of its estimate. The estimate rests on a stored DFT result in VASP's r²SCAN, shifted by a fit to the scale of our DFT code's r²SCAN. Only the shift depends on a structure that a learned potential relaxed."]}, "run_times": {"this_property": ["Our DFT code, r²SCAN single point (10 atoms, 121 k-points): 5 s on 4 vCPUs (AMD EPYC).", "Our DFT code, HSE06 single point with band energies (10 atoms, 121 k-points, bands at 2 k-points): 2.6 min on 16 vCPUs (AMD EPYC).", "Our DFT code, r²SCAN single point with band energies (10 atoms, 200 k-points, bands at 4 k-points): 7 s on 4 vCPUs (AMD EPYC).", "Our DFT code, r²SCAN DFPT Γ-point phonons, permittivity and Born charges with their ground state (10 atoms, 121 k-points, 256-point k-mesh for the density and further k-points of its own for the field's response): 18 s on 16 vCPUs (AMD EPYC).", "pydefect, finite-size charge corrections, 10 runs: 2 s each on 4 vCPUs, summing to 20 s.", "Its runs, timed or not, include those on the perfect crystal, and the semilocal search for the defect's structures."]}}